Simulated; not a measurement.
{"formula": "C11H14BrNO3S", "space_group": "P-1", "property": "electric field gradients and quadrupole couplings", "method": {"name": "r²SCAN+rVV10", "program": "dft", "known_error": "In our tests on 74 crystals, 83 quadrupole couplings of various elements lay typically 10% from the measured ones, and within 25% four times in five, though small ones can be far off."}, "notes": ["The gradients are for atoms at rest. Vzz is the tensor's principal value of largest size. A coupling is the size of eQVzz/h, for the isotope's tabulated quadrupole moment Q (Stone, IAEA, INDC(NDS)-0833, 2021). A site's number counts its element's sites in the structure's order.", "Our tests had no ²H, and no ¹⁴N in a molecule. Where water or a CH₃, NH₃ or NH₄ group turns, a measured coupling is an average, and can be far smaller.", "The remaining notes are on the crystal's structure and ground state.", "In a crystal of molecules, the gap in r²SCAN+rVV10 was typically 35 to 45% narrower than by G₀W₀ in our tests."], "caution": "Some of these results are doubtful; see the notes after them.", "values": {"sites": {"C1": {"Vzz_1e21_V_per_m2": 3.35, "asymmetry": 0.2}, "C2": {"Vzz_1e21_V_per_m2": -3.62, "asymmetry": 0.45}, "C3": {"Vzz_1e21_V_per_m2": 2.8, "asymmetry": 0.28}, "C4": {"Vzz_1e21_V_per_m2": 0.97, "asymmetry": 0.12}, "C5": {"Vzz_1e21_V_per_m2": -2.14, "asymmetry": 0.17}, "C6": {"Vzz_1e21_V_per_m2": 2.44, "asymmetry": 0.21}, "C7": {"Vzz_1e21_V_per_m2": 3.01, "asymmetry": 0.15}, "C8": {"Vzz_1e21_V_per_m2": 0.9, "asymmetry": 0.37}, "C9": {"Vzz_1e21_V_per_m2": 0.75, "asymmetry": 0.9}, "C10": {"Vzz_1e21_V_per_m2": 0.84, "asymmetry": 0.13}, "C11": {"Vzz_1e21_V_per_m2": 3.93, "asymmetry": 0.89}, "H1": {"Vzz_1e21_V_per_m2": 2.75, "asymmetry": 0.05, "isotope": "2H", "quadrupole_coupling_size_MHz": 0.19, "highest_NQR_line_MHz": 0.145}, "H2": {"Vzz_1e21_V_per_m2": 2.83, "asymmetry": 0.06, "isotope": "2H", "quadrupole_coupling_size_MHz": 0.195, "highest_NQR_line_MHz": 0.149}, "H3": {"Vzz_1e21_V_per_m2": 2.76, "asymmetry": 0.04, "isotope": "2H", "quadrupole_coupling_size_MHz": 0.191, "highest_NQR_line_MHz": 0.145}, "H4": {"Vzz_1e21_V_per_m2": 2.74, "asymmetry": 0.04, "isotope": "2H", "quadrupole_coupling_size_MHz": 0.19, "highest_NQR_line_MHz": 0.144}, "H5": {"Vzz_1e21_V_per_m2": 2.84, "asymmetry": 0.05, "isotope": "2H", "quadrupole_coupling_size_MHz": 0.196, "highest_NQR_line_MHz": 0.15}, "H6": {"Vzz_1e21_V_per_m2": 3.19, "asymmetry": 0.2, "isotope": "2H", "quadrupole_coupling_size_MHz": 0.22, "highest_NQR_line_MHz": 0.177}, "H7": {"Vzz_1e21_V_per_m2": 2.85, "asymmetry": 0.04, "isotope": "2H", "quadrupole_coupling_size_MHz": 0.197, "highest_NQR_line_MHz": 0.15}, "H8": {"Vzz_1e21_V_per_m2": 2.83, "asymmetry": 0.08, "isotope": "2H", "quadrupole_coupling_size_MHz": 0.196, "highest_NQR_line_MHz": 0.151}, "H9": {"Vzz_1e21_V_per_m2": 2.78, "asymmetry": 0.06, "isotope": "2H", "quadrupole_coupling_size_MHz": 0.192, "highest_NQR_line_MHz": 0.147}, "H10": {"Vzz_1e21_V_per_m2": 2.88, "asymmetry": 0.06, "isotope": "2H", "quadrupole_coupling_size_MHz": 0.199, "highest_NQR_line_MHz": 0.152}, "H11": {"Vzz_1e21_V_per_m2": 2.79, "asymmetry": 0.03, "isotope": "2H", "quadrupole_coupling_size_MHz": 0.193, "highest_NQR_line_MHz": 0.146}, "H12": {"Vzz_1e21_V_per_m2": 2.8, "asymmetry": 0.04, "isotope": "2H", "quadrupole_coupling_size_MHz": 0.193, "highest_NQR_line_MHz": 0.147}, "H13": {"Vzz_1e21_V_per_m2": 2.78, "asymmetry": 0.04, "isotope": "2H", "quadrupole_coupling_size_MHz": 0.192, "highest_NQR_line_MHz": 0.146}, "H14": {"Vzz_1e21_V_per_m2": 2.8, "asymmetry": 0.03, "isotope": "2H", "quadrupole_coupling_size_MHz": 0.193, "highest_NQR_line_MHz": 0.146}, "O1": {"Vzz_1e21_V_per_m2": 12.4, "asymmetry": 0.09, "isotope": "17O", "quadrupole_coupling_size_MHz": 7.7, "highest_NQR_line_MHz": 2.31}, "O2": {"Vzz_1e21_V_per_m2": -16.2, "asymmetry": 0.06, "isotope": "17O", "quadrupole_coupling_size_MHz": 10.0, "highest_NQR_line_MHz": 3.0}, "O3": {"Vzz_1e21_V_per_m2": 11.4, "asymmetry": 0.15, "isotope": "17O", "quadrupole_coupling_size_MHz": 7.09, "highest_NQR_line_MHz": 2.12}, "N": {"Vzz_1e21_V_per_m2": -8.64, "asymmetry": 0.44, "isotope": "14N", "quadrupole_coupling_size_MHz": 4.27, "highest_NQR_line_MHz": 3.68}, "S": {"Vzz_1e21_V_per_m2": 5.48, "asymmetry": 0.13, "isotope": "33S", "quadrupole_coupling_size_MHz": 9.19, "highest_NQR_line_MHz": 4.61}, "Br": {"Vzz_1e21_V_per_m2": 74.0, "asymmetry": 0.14, "Vzz_axis": "towards a neighbouring C", "isotope": "79Br", "quadrupole_coupling_size_MHz": 552, "highest_NQR_line_MHz": 277}}}, "structure": {"cell": {"a": 5.792, "b": 10.788, "c": 10.788, "alpha": 67.94, "beta": 79.37, "gamma": 87.62}, "sites": [["C", "2i", 0.0023, 0.2049, 0.1658], ["C", "2i", 0.0132, 0.594, 0.7895], ["C", "2i", 0.0921, 0.2854, 0.221], ["C", "2i", 0.1525, 0.1705, 0.5964], ["C", "2i", 0.1921, 0.7539, 0.8966], ["C", "2i", 0.2079, 0.5518, 0.8514], ["C", "2i", 0.2993, 0.634, 0.9046], ["C", "2i", 0.4227, 0.7961, 0.5109], ["C", "2i", 0.4038, 0.1759, 0.6219], ["C", "2i", 0.4305, 0.285, 0.6774], ["C", "2i", 0.4522, 0.0397, 0.7245], ["H", "2i", 0.0199, 0.1529, 0.6879], ["H", "2i", 0.0865, 0.1119, 0.1718], ["H", "2i", 0.119, 0.2669, 0.5204], ["H", "2i", 0.1323, 0.0928, 0.5568], ["H", "2i", 0.2423, 0.2532, 0.2705], ["H", "2i", 0.191, 0.068, 0.8752], ["H", "2i", 0.2421, 0.7937, 0.4963], ["H", "2i", 0.2871, 0.4573, 0.858], ["H", "2i", 0.3001, 0.2743, 0.768], ["H", "2i", 0.4528, 0.6064, 0.9519], ["H", "2i", 0.4089, 0.3827, 0.5995], ["H", "2i", 0.3955, 0.7172, 0.2965], ["H", "2i", 0.4397, 0.8714, 0.5537], ["H", "2i", 0.459, 0.6986, 0.5841], ["O", "2i", 0.1167, 0.8647, 0.079], ["O", "2i", 0.4089, 0.0386, 0.3016], ["O", "2i", 0.5235, 0.8084, 0.003], ["N", "2i", 0.3173, 0.0066, 0.8538], ["S", "2i", 0.2977, 0.8539, 0.9721], ["Br", "2i", 0.117, 0.5166, 0.283]], "relaxed_in": "r²SCAN+rVV10", "starting_structure": "a measured one from the Crystallography Open Database"}, "ground_state": {"method": "r²SCAN+rVV10", "program": "dft", "energy_above_hull_meV_per_atom": 221, "magnetic_order": "none"}, "notes_on_the_results": {"notes": ["By Löwdin's projections, Br's p orbital along the axis of Vzz holds 1.20 electrons, and the two across it 1.94 each on average. These counts move charge from anions to cations, so they compare only between sites with like neighbours, and to about 0.03 electron. In our tests such counts followed large changes of a gradient, but not always those of about 10%.", "Where the asymmetry is near 1, Vzz's sign and axis say little.", "The remaining notes are on the crystal's structure and ground state.", "Its volume ends 8% smaller than in the measured structure from which it began. The calculation leaves out thermal and zero-point expansion."]}, "run_times": {"this_property": ["r²SCAN+rVV10 single point with electric field gradients (62 atoms, 72 k-points): 32 s on 16 vCPUs (AMD EPYC).", "r²SCAN+rVV10 single point (62 atoms, 72 k-points): 44 s on 16 vCPUs (AMD EPYC).", "Together these used 20 vCPU-minutes."]}}